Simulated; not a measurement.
{"formula": "CaSn", "space_group": "Cmcm", "property": "phonon-limited electrical resistivity", "method": {"name": "Harmonic phonons and their coupling to the electrons by linear response in r²SCAN, without spin–orbit coupling, and then the Boltzmann equation, whose result our own script scales to the converged plasma energy", "program": "dft", "known_error": "In our tests it gave 0.35 to 1.6 times the measured resistivities of 37 compounds, and typically 0.85 times."}, "notes": ["The mesh of phonons stands for a supercell 12 Å wide. The electrons' smearing of 0.4 eV, with which the phonons were calculated, can hide a weak charge-density wave. For the sums over the Fermi surface, the phonons and their coupling were interpolated onto a much denser mesh.", "The resistivity that is given without an axis is the inverse of the conductivity's mean over directions, the mean free path is a mean too, and the plasma energy a root mean square.", "In our tests on 20 superconductors, λ in r²SCAN was typically 1.5 times the value inferred from experiment."], "caution": "Some of these results are doubtful; see the notes after them.", "values": {"resistivity_300K_microohm_cm": 39, "resistivity_by_axis_300K_microohm_cm": {"a": 33, "b": 66, "c": 33}, "resistivity_rise_300K_percent_per_K": 0.35, "resistivity_77K_microohm_cm": 7.3, "resistivity_of_8nm_wire_along_best_of_three_axes_300K_microohm_cm": 59, "current_weighted_mean_free_path_300K_nm": 9.6, "drude_lifetime_300K_fs": 15, "electronic_thermal_conductivity_by_wiedemann_franz_300K_W_per_m_K": 19, "plasma_energy_eV": 2.9, "plasma_energy_by_axis_eV": {"a": 3.1, "b": 2.3, "c": 3.2}, "root_mean_square_fermi_speed_1e6_m_per_s": 0.5, "states_of_both_spins_at_fermi_level_per_eV_per_atom": 0.39, "electron_phonon_coupling_lambda": 0.29, "transport_electron_phonon_coupling": 0.28, "phonon_energy_below_which_half_of_the_transport_coupling_lies_meV": 15, "phonon_energy_below_which_half_of_the_resistivity_at_77K_lies_meV": 9.7}, "structure": {"cell": {"a": 4.818, "b": 11.522, "c": 4.37}, "sites": [["Ca", "4c", 0, 0.1335, 0.25], ["Sn", "4c", 0, 0.4155, 0.25]], "relaxed_in": "r²SCAN", "starting_structure": "a calculated one from the Materials Project"}, "ground_state": {"method": "r²SCAN", "program": "dft", "energy_above_hull_meV_per_atom": 0, "magnetic_order": "none"}, "notes_on_the_results": {"notes": ["The density of states is averaged over much less than 0.1 eV, and a mean over that range differs from it.", "In μΩ cm, the resistivity is 1207 times the transport coupling, λ_tr, over the square of the plasma energy in eV, times 0.97 for how fully 300 K excites the phonons, and times 1.00 for the rest: the current favours the states that scatter least, and the bands change within kT of the Fermi level. The rise with temperature and the value at 77 K are by Ziman's formula, which at 77 K lay 10 to 80% above the full Boltzmann equation in our tests.", "The wire is a square one along c, the best of three directions at right angles, whose walls scatter every electron diffusely. Wires in other directions may differ: in our two tests on cubic metals, they gave up to 7% more in NiAl, and about twice as much in ReO₃.", "The mean free path isn't scaled to the converged plasma energy, and its convergence with the mesh for the Fermi surface wasn't checked. With an eighth of the points on the mesh for the Fermi surface, the resistivity comes out 3% higher, and changes by up to 5% along single directions, and the wire's differs by 7%. That is usually mostly the coarser mesh's own error, and no error bar. The full mesh's density of states is within 3% of the converged one. The phonons' own mesh wasn't refined. The phonons were calculated directly at none of the wavevectors that would double the primitive cell, so an instability there could be missed."]}, "run_times": {"this_property": ["r²SCAN single point (4 atoms, 80 k-points): 7 s on 4 vCPUs (AMD EPYC).", "r²SCAN relaxation (4 atoms, 336 k-points, 3 steps): 15 s on 4 vCPUs (AMD EPYC).", "r²SCAN relaxation (4 atoms, 1,760 k-points, 4 steps): 12 s on 16 vCPUs (AMD EPYC).", "r²SCAN DFPT electron–phonon coupling with its ground state, Boltzmann resistivity and Eliashberg equations (4 atoms, 405 k-points, 15-point q-mesh, 7,680-point fine k- and q-mesh): 21 min on 60 vCPUs (AMD EPYC).", "Together these used 21 vCPU-hours."]}}